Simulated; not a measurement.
{"formula": "SrAuF4", "space_group": "I4/mcm", "property": "lattice thermal conductivity", "of": {"temperature_K": 300}, "method": {"name": "the phonons' Boltzmann equation with three-phonon, four-phonon and isotope scattering but none by spins, and wave-like tunnelling between branches, on forces from r²SCAN", "program": "The DFT code, phono3py 4.13 and FourPhonon 1.3, with our own scripts for the force constants", "known_error": "In our test of r²SCAN near 300 K on 44 crystals that are bonded in three dimensions, it lay typically 13% above single crystals' measured values and 50% above polycrystals', and one in ten was off by a factor of 2. None of those was a metal or a magnet, or held hydrogen."}, "notes": ["The crystal is taken as perfectly ordered, and any mixing of its elements on one kind of site, as in a solid solution, would usually lower the conductivity, and greatly if their masses differ widely.", "The conductivity is a mean over directions, for the perfect lattice as it is at 0 K, whether or not that survives to this temperature.", "The force constants were fitted to the forces in 40 randomly displaced supercells, with Born charges found by perturbation theory with PBEsol+U, on the crystal as relaxed in that, with a U of 2.5 eV on Au.", "The forces are those of the antiferromagnetic state that was calculated, at 0 K. Heat that the spins carry is left out, and so is their scattering of phonons. That scattering would lower the lattice's part, above all where the spins are disordered. In our test at 300 K, MnF₂, MnO and MnTe, and NiO and Fe₂O₃ with a U, came out at 0.7 to 1.4 times their measured conductivities, but Cr₂O₃ at 3.4 times.", "The strongest bonds set the cubic forces' share, which says little of a loosely held atom.", "The carriers' medians are weighted by the heat that each mode carries, and that of the free path needn't be the product of the other two. These medians follow whichever modes still carry the heat, so more scattering can raise them.", "Branches are counted from the lowest at each wavevector.", "The phonons' mesh has 810 wavevectors, and a listed mode's share of the heat is that of all its equivalent wavevectors together. The modes nearest Γ also stand for the longer waves that the mesh misses, so their shares, and those of the lowest frequencies, depend on the mesh.", "Tunnelling between branches is in the conductivity, and is left out of the shares of the heat and of the medians.", "The heat capacity and the diffusivity too are the vibrations' alone.", "Wavevectors q are in the reciprocal axes of the conventional cell.", "The values leave out spin–orbit coupling.", "The remaining notes are on the crystal's structure and ground state.", "With spin–orbit coupling a gap in r²SCAN is usually too narrow, so it needn't be nearer the real one than the gap without.", "r²SCAN can choose the wrong magnetic order, or give one to a crystal that really has none."], "caution": "Some of these results are doubtful; see the notes after them.", "values": {"conductivity_W_per_m_K": 4.0, "conductivity_by_axis_W_per_m_K": {"a": 3.7, "b": 3.7, "c": 4.7}, "isotopically_pure_conductivity_W_per_m_K": 4.0, "conductivity_in_100_nm_grains_W_per_m_K": 2.7, "conductivity_by_axis_within_one_100_nm_grain_W_per_m_K": {"a": 2.5, "b": 2.5, "c": 3.2}, "frequency_below_which_heat_is_carried_in_100_nm_grains_cm-1": {"50%": 50, "90%": 156}, "percent_of_heat_by_the_lowest_three_branches_in_100_nm_grains": 70, "lattice_thermal_diffusivity_mm2_per_s": 1.7, "isochoric_heat_capacity_MJ_per_m3_K": 2.36, "heat_carriers": {"median_free_path_nm": 35, "median_speed_km_per_s": 1.9, "median_lifetime_ps": 16, "percent_of_heat_capacity_that_carries_half_the_heat": 0.99}, "frequency_below_which_heat_is_carried_cm-1": {"50%": 39, "90%": 121}, "percent_of_heat_by_frequency_cm-1": {"0 to 20": 19, "20 to 40": 33, "40 to 60": 24, "60 to 80": 8, "80 to 100": 3, "100 to 120": 3, "120 to 140": 2, "140 to 160": 1, "160 to 180": 1, "180 to 200": 1, "over 200": 5}, "percent_of_heat_by_branch": {"1": 32, "2": 26, "3": 21, "4": 1, "5": 2, "6": 1, "7 to 36": 16}, "modes_that_carry_the_most_heat": [{"branch": 3, "at": "q = (1/9, 0, 0)", "equivalent_wavevectors": 4, "frequency_cm-1": 23, "speed_km_per_s": 3.6, "lifetime_ps": 56, "percent_of_heat": 3.9}, {"branch": 1, "at": "q = (1/9, 0, 1/5)", "equivalent_wavevectors": 8, "frequency_cm-1": 15, "speed_km_per_s": 1.7, "lifetime_ps": 130, "percent_of_heat": 3.5}, {"branch": 3, "at": "q = (1/9, 0, 1/5)", "equivalent_wavevectors": 8, "frequency_cm-1": 35, "speed_km_per_s": 3.9, "lifetime_ps": 24, "percent_of_heat": 3.3}, {"branch": 1, "at": "q = (1/9, 0, 0)", "equivalent_wavevectors": 4, "frequency_cm-1": 13, "speed_km_per_s": 2.0, "lifetime_ps": 130, "percent_of_heat": 2.9}, {"branch": 2, "at": "q = (1/9, 0, 1/5)", "equivalent_wavevectors": 8, "frequency_cm-1": 18, "speed_km_per_s": 2.1, "lifetime_ps": 55, "percent_of_heat": 2.2}, {"branch": 2, "at": "q = (1/9, 0, 0)", "equivalent_wavevectors": 4, "frequency_cm-1": 13, "speed_km_per_s": 2.0, "lifetime_ps": 91, "percent_of_heat": 2.1}, {"branch": 1, "at": "q = (1/9, 1/9, 1/5)", "equivalent_wavevectors": 8, "frequency_cm-1": 19, "speed_km_per_s": 1.8, "lifetime_ps": 75, "percent_of_heat": 2.0}, {"branch": 3, "at": "q = (0, 0, 1/5)", "equivalent_wavevectors": 2, "frequency_cm-1": 24, "speed_km_per_s": 4.0, "lifetime_ps": 44, "percent_of_heat": 1.8}], "heat_capacity_weighted_anharmonic_linewidth_percent_of_frequency": 3.2, "cubic_forces_at_classical_thermal_displacements_percent_of_harmonic": 24, "four_phonon_percent_of_heat_carrying_phonons_scattering": 10, "tunnelling_percent_of_conductivity": 7}, "structure": {"cell": {"a": 5.825, "c": 11.212}, "sites": [["Sr", "4a", 0, 0, 0.25], ["Au", "4d", 0, 0.5, 0], ["F", "16l", 0.181, 0.681, 0.1336]], "relaxed_in": "r²SCAN", "starting_structure": "a calculated one from the Alexandria database"}, "ground_state": {"method": "r²SCAN", "program": "dft", "energy_above_hull_meV_per_atom": 56, "magnetic_order": "antiferromagnetic"}, "notes_on_the_results": {"notes": ["Those differ slightly, which adds to the error of any difference between the runs, and can by itself fail a check.", "The conductivity would be 11% higher without four-phonon scattering, and unchanged in the relaxation-time approximation.", "Our own correction for the longest sound waves, which phono3py's mesh samples poorly, gives 11% of the conductivity.", "The grains' walls are taken to scatter every phonon. The conductivity in grains includes 0.28 W/(m K) of tunnelling, which was calculated again with the walls' scattering added to the modes' widths. The values by axis within one grain include tunnelling.", "Tunnelling isn't calculated again for the mean values without four-phonon scattering and with one isotope of each element, but is held at 0.28 W/(m K).", "By the fitted force constants, the lowest optical mode at Γ is 79 cm⁻¹, moving the atoms mostly along c, with 80% of its kinetic energy on Au and 20% on F; and the lowest mode of the waves that double the cell, at q = (1/2, 0, 1/2), is 53 cm⁻¹, with 64% of its kinetic energy on Au, 20% on Sr and 16% on F. A mode can be low because its atoms are heavy, so these shares needn't show which atom is held most loosely.", "A separate calculation of its harmonic spectrum, by frozen waves, found no imaginary mode at its own wavevectors.", "The remaining notes are on the crystal's structure and ground state.", "Without a U, the gap in r²SCAN of a compound with moments on an open d shell can be several times too narrow."]}, "run_times": {"this_property": ["Drawing of randomly displaced supercells: 2 s on 4 vCPUs (Intel Xeon).", "r²SCAN single point, 43 runs (spin-polarised): from 23 s (96 atoms, 6 k-points) to 3.0 min (120 atoms, 2×2×2 k-mesh) on 16 vCPUs, summing to 59 min.", "r²SCAN single point (96 atoms, 6 k-points, spin-polarised): 4.5 min on 16 vCPUs (Intel Xeon).", "PBEsol+U single point, 5 runs (24 atoms, spin-polarised): from 12 s (16 k-points, light settings) to 34 s (100 k-points) on 4 vCPUs (Intel Xeon), summing to 1.8 min.", "PBEsol+U search for the lowest filling of the orbitals, 2 runs (24 atoms, 8 k-points, spin-polarised, light settings): 18 to 31 s each on 4 vCPUs (Intel Xeon).", "PBEsol+U relaxation (24 atoms, 32 k-points, spin-polarised, 5 steps): 19 s on 16 vCPUs (Intel Xeon).", "PBEsol+U single point with band energies, 2 runs (24 atoms, 100 k-points, spin-polarised): 27 s (bands at 43 k-points) and 31 s (bands at 31 k-points) on 16 vCPUs (Intel Xeon).", "PBEsol+U DFPT permittivity and Born charges with their ground state (24 atoms, 75 k-points, further k-points of its own for the field's response, spin-polarised): 56 s on 16 vCPUs (Intel Xeon).", "phono3py and FourPhonon, phonon Boltzmann transport with three-phonon scattering and randomly sampled four-phonon processes, after a fit of force constants to given forces (12 atoms, 810 three-phonon q-points): 3.7 min on 16 vCPUs (AMD EPYC).", "Together these used 19 vCPU-hours."]}}